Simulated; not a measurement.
{"formula": "Fe10O11", "space_group": "P-1", "property": "magnetic ground state among collinear orders", "method": {"name": "r²SCAN+U (U = 2.5 eV on Fe)", "program": "dft", "known_error": "On oxides and halides with a U in our tests, it told rightly whether a magnet has a net moment or is an antiferromagnet in 158 of 184, missed measured ordered moments by 0.3 μB on average, and gave an order to 10 of 11 that really have none. Its competing phases and elements may have used one too. Put on one zero, their energies agreed within 0.13 meV per atom in nine of ten, but about one magnetic run in fifty ended in another state."}, "notes": ["The moments are spins alone, and a site's is that within a sphere whose radius is about 0.4 of its atom's shortest bond.", "A label such as Fe1 counts that element's sites, in the structure's order.", "In our tests on oxides, the gap in r²SCAN with a U missed measured ones by 0.5 eV on average, and was about as often too wide as too narrow."], "caution": "Some of these results are doubtful; see the notes after them.", "values": {"magnetic_order": "antiferromagnetic", "kind_of_order_is_decided_in_this_method": true, "net_moment_μB_per_formula_unit": 0.0, "site_moments_μB": {"Fe1": [3.44, -3.44], "Fe2": [3.48, -3.48], "Fe3": [3.4, -3.4], "Fe4": [3.42, -3.42], "Fe5": [3.9, -3.9], "Fe6": [3.41, -3.41], "Fe7": [3.38, -3.38], "Fe8": [3.39, -3.39], "Fe9": [3.38, -3.38], "Fe10": [3.37, -3.37], "Fe11": [3.94, -3.94], "O1": [0.06, -0.06], "O2": [0.06, -0.06], "O3": [0.11, -0.11], "O4": [0.16, -0.16], "O5": [0.06, -0.06], "O6": [0.07, -0.07], "O7": [0.09, -0.09], "O8": [0.11, -0.11], "O9": [0.03, -0.03], "O10": [0.07, -0.07], "O11": [0.19, -0.19]}, "list_of_orders": [{"order": "the ground state's order (spins opposed in all of the Fe4–Fe6 pairs at 2.93 Å, none of the Fe1–Fe7 pairs at 2.94 Å, none of the Fe4–Fe8 pairs at 2.94 Å, all of the Fe11–Fe4 pairs at 2.95 Å, none of the Fe2–Fe5 pairs at 2.96 Å, all of the Fe10–Fe5 pairs at 4.01 Å, all of the Fe6–Fe8 pairs at 4.10 Å and all of the Fe11–Fe3 pairs at 4.12 Å)", "energy_meV_per_magnetic_atom": -51}, {"order": "spins opposed in all of the Fe4–Fe6 pairs at 2.93 Å, none of the Fe1–Fe7 pairs at 2.94 Å, none of the Fe4–Fe8 pairs at 2.94 Å, none of the Fe11–Fe4 pairs at 2.95 Å, all of the Fe2–Fe5 pairs at 2.96 Å, all of the Fe10–Fe5 pairs at 4.01 Å, all of the Fe6–Fe8 pairs at 4.10 Å and all of the Fe11–Fe3 pairs at 4.12 Å", "energy_meV_per_magnetic_atom": -47}, {"order": "spins opposed in none of the Fe4–Fe6 pairs at 2.93 Å, all of the Fe1–Fe7 pairs at 2.94 Å, all of the Fe4–Fe8 pairs at 2.94 Å, all of the Fe11–Fe4 pairs at 2.95 Å, none of the Fe2–Fe5 pairs at 2.96 Å, all of the Fe10–Fe5 pairs at 4.01 Å, all of the Fe6–Fe8 pairs at 4.10 Å and all of the Fe11–Fe3 pairs at 4.12 Å", "energy_meV_per_magnetic_atom": -44}, {"order": "parallel spins", "energy_meV_per_magnetic_atom": 0}]}, "structure": {"cell": {"a": 6.68, "b": 6.841, "c": 10.635, "alpha": 97.2, "beta": 103.52, "gamma": 108.25}, "sites": [["Fe", "1a", 0, 0, 0], ["Fe", "1b", 0, 0, 0.5], ["Fe", "2i", 0.082, 0.4416, 0.1353], ["Fe", "2i", 0.0914, 0.4642, 0.6416], ["Fe", "2i", 0.1675, 0.9157, 0.2763], ["Fe", "2i", 0.2627, 0.3609, 0.4033], ["Fe", "2i", 0.2736, 0.3484, 0.91], ["Fe", "2i", 0.3529, 0.8157, 0.5495], ["Fe", "2i", 0.369, 0.8248, 0.0515], ["Fe", "2i", 0.4429, 0.2581, 0.6867], ["Fe", "2i", 0.4694, 0.2695, 0.1853], ["O", "2i", 0.027, 0.7178, 0.5485], ["O", "2i", 0.0629, 0.739, 0.0756], ["O", "2i", 0.1321, 0.1843, 0.7024], ["O", "2i", 0.1514, 0.171, 0.1971], ["O", "2i", 0.2378, 0.6537, 0.3366], ["O", "2i", 0.2265, 0.608, 0.8395], ["O", "2i", 0.3184, 0.0856, 0.4675], ["O", "2i", 0.3456, 0.1189, 0.9941], ["O", "2i", 0.397, 0.5294, 0.1183], ["O", "2i", 0.428, 0.5547, 0.6224], ["O", "2i", 0.4785, 0.0094, 0.2516]], "relaxed_in": "r²SCAN+U (U = 2.5 eV on Fe)", "starting_structure": "a calculated one from the Materials Project"}, "ground_state": {"method": "r²SCAN+U", "program": "dft", "energy_above_hull_meV_per_atom": 41}, "notes_on_the_results": {"notes": ["By their coarse meshes of k-points, the list's energies can be several meV off.", "The lowest calculated mixture of competing phases rests on the fitted energy of Fe, with which that metal's compounds are usually off by 0.1 eV for each of its atoms, and seldom by over 0.3. Alloys and other metal-rich compounds of Fe are left out in r²SCAN+U, and one of them might lower the mixture.", "Spins are opposed in all of the Fe11–Fe4 pairs at 2.93 Å and in none of the Fe10–Fe7 pairs at 2.94 Å. The pairs that O bridges at over 140° are Fe–O–Fe at 4.00 to 4.45 Å (166 to 178°), all opposed.", "This is the lowest state found from 63 collinear starts. The list's distances and energies, per Fe, are from rougher runs with fewer k-points, on the structure relaxed from parallel spins. With the two compared states relaxed and with the full k-points, this state lies 54 meV per Fe below parallel spins. The list leaves out further states, from −37 up.", "The electrons with a U may settle in several states, and this is the lowest that a search found in this cell."]}}